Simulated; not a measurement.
{"formula": "NiRu3Al4", "space_group": "Pmmm", "property": "Bader charges", "method": {"name": "r²SCAN, with Bader's analysis of the density", "program": "our DFT code", "known_error": "In our tests on over 100 crystals, our DFT code's and VASP's mean charges of an element differed by 0.01 e in the median, and by about 0.3 e at most, in perchlorates, where our DFT code's match a calculation with all the electrons."}, "notes": ["Sites are numbered by element in the order of the structure's list, and are given only where an element's atoms differ by 0.05 e or more.", "A Bader charge is not an oxidation state: in a salt it's usually smaller, and in an alloy it also counts how the atoms share the space.", "Our own script averages the atoms' charges, and gives any maximum of the density on a bond between two like atoms of a non-metal or metalloid to those atoms.", "Electrons between the atoms, as in an electride, count as an atom's unless the density has a maximum there."], "structure": {"cell": {"a": 3.009, "b": 4.14, "c": 8.295}, "sites": [["Ni", "1a", 0, 0, 0], ["Ru", "1c", 0, 0, 0.5], ["Ru", "2r", 0, 0.5, 0.2397], ["Al", "1f", 0.5, 0.5, 0], ["Al", "1h", 0.5, 0.5, 0.5], ["Al", "2s", 0.5, 0, 0.25]], "relaxed_in": "r²SCAN", "starting_structure": "a calculated one from the Alexandria database"}, "values": {"mean_charges_e": {"Ni": -1.13, "Ru": -2.34, "Al": 2.04}, "charges_of_unlike_sites_e": {"Ru1": -2.25, "Ru2": -2.38, "Al1": 2.01, "Al2": 2.07, "Al3": 2.03}, "mean_basin_volumes_Å3": {"Ni": 15.8, "Ru": 22.4, "Al": 5.1}}, "ground_state": {"method": "r²SCAN", "program": "our DFT code", "energy_above_hull_meV_per_atom": 6, "magnetic_order": "none"}, "run_times": {"this_property": ["Our DFT code, r²SCAN single point with Bader charges (8 atoms, 840 k-points): 39 s on 4 vCPUs (AMD EPYC)."]}}